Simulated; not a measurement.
{"formula": "MnWO4", "space_group": "P2_1/c", "property": "band gap", "method": {"name": "HSE06, without phonons or spin–orbit coupling, but for the values that name the coupling", "program": "dft", "known_error": "In our tests on 44 magnetic insulators of 3d metals, HSE06 missed the measured gap, mostly an edge of absorption, by 0.7 eV on average, and was usually too wide."}, "notes": ["Whether the gap is direct is judged in the zone of the magnetic cell, which is twice as large as the crystal's primitive cell and folds its bands.", "HSE06 can hold up moments and open a false gap in a compound that is really a metal, as many with one d electron or a mixed valence are.", "That is with the moments along c, and is only an estimate, since a magnet's band edges may be other states in the two methods.", "The remaining notes are on the crystal's structure and ground state.", "r²SCAN+U can choose the wrong magnetic order, or give one to a crystal that really has none."], "caution": "The crystal's structure or ground state is in some doubt; see the notes after the results.", "values": {"band_gap_eV": 0.84, "gap_type": "direct", "least_direct_gap_eV": 0.84, "band_gap_with_spin_orbit_eV": 0.83, "sizes_of_the_largest_moments_within_atomic_spheres_μB": {"Mn": 4.17}}, "measured": ["Measured on MnWO4 (wolframite, monoclinic P2/c): ordered moment 4.5 μB (for Mn, 9 K, neutron diffraction).", "Measured on MnWO4 (P2/c): ordered moment 4.42 μB (for Mn)."], "structure": {"cell": {"a": 5.669, "b": 4.76, "c": 5.571, "beta": 111.44}, "sites": [["Mn", "2a", 0, 0, 0], ["W", "2d", 0.5, 0, 0.5], ["O", "4e", 0.1851, 0.1755, 0.3834], ["O", "4e", 0.3751, 0.7234, 0.6866]], "relaxed_in": "r²SCAN+U (U = 1.7 eV on Mn and 3 eV on W)", "starting_structure": "a calculated one from the Alexandria database"}, "ground_state": {"method": "r²SCAN+U", "program": "dft", "energy_above_hull_meV_per_atom": 95, "band_gap_eV": 0.42, "band_gap_with_spin_orbit_eV": 0.41, "magnetic_order": "antiferromagnetic", "kind_of_order_is_decided_in_this_method": false}, "notes_on_the_results": {"notes": ["The gap with spin–orbit coupling is HSE06's, less the 0.01 eV that the coupling takes from the gap in r²SCAN+U on this structure.", "The remaining notes are on the crystal's structure and ground state.", "The crystal lies 95 meV per atom above another structure of this formula, a measured one (COD 9013908) in space group P2/c.", "The magnetic order is undecided, since the lowest states are too close to rank with confidence.", "The gap depends on the order: in r²SCAN+U and on the same k-points, another state, with a net moment of 5.0 μB per formula unit, has no gap."]}, "run_times": {"this_property": ["HSE06 single point with band energies (24 atoms, 24 k-points, bands at 5 k-points, spin-polarised): 51 s on 16 vCPUs (AMD EPYC).", "PBEsol+U single point (24 atoms, 8 k-points, spin-polarised): 9 s on 4 vCPUs (AMD EPYC).", "HSE06 single point (24 atoms, 24 k-points, spin-polarised): 43 s on 16 vCPUs (AMD EPYC).", "Together these used 26 vCPU-minutes."]}}